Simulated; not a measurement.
{"formula": "Co", "space_group": "P6_3/mmc", "property": "the elastic constants, and the bulk, shear and Young's moduli", "method": {"name": "small strains, starting from the crystal as relaxed in revTPSS", "program": "VASP 6.6.1", "run_in": "revTPSS", "as_run": ["VASP strained the relaxed crystal, in revTPSS."], "in_general": "The cell is strained slightly along each independent direction, its atoms are relaxed, and the elastic constants are read from the stresses, in the ground state's own method and magnetic order. The moduli are Hill's means for a dense polycrystal at 0 K. They say how a perfect crystal gives at first, and nothing of when it yields or breaks. Our DFT code, VASP or ABINIT gives the forces and stresses, and our own scripts fit the constants to them. Outside our DFT code they also relax the atoms, and they correct VASP's stress for its cutoff."}, "notes": ["VASP strained the relaxed crystal, in revTPSS."], "caution": "Some of these results are doubtful; see the notes after them.", "structure": {"cell": {"a": 2.455, "c": 3.973}, "sites": [["Co", "2c", "1/3", "2/3", 0.25]], "relaxed_in": "revTPSS", "starting_structure": "a measured one from the Crystallography Open Database"}, "values": {"bulk_modulus_in_GPa": null, "shear_modulus_in_GPa": null, "Young's_modulus_in_GPa": null}, "notes_on_the_results": {"notes": ["Stiffness: no reliable result. A strained cell lies 4.8 meV per atom lower than it would if its stress were linear in the strain, so the stresses give no reliable elastic constants. That can happen where a strain lets an open shell's orbitals or spins settle into another state, or where the crystal is near an instability.", "A linear fit to the stresses all the same gives, in GPa, C₁₁ = 423, C₁₂ = 209, C₁₃ = 133, C₃₃ = 483, C₄₄ = 114 (atoms relaxed under strains of about 2%, x along a and y in the plane of a and b). Hill's mean of those gives a bulk modulus of 253 GPa and a shear modulus of 122 GPa. These numbers may be far off, and don't count as results."]}, "run_times": {"this_calculation": ["The learned potential PET-OMat, finite-difference Hessian to precondition DFT's relaxation, 5 runs (2 atoms): 1 to 10 s each on 4 vCPUs (AMD EPYC), summing to 22 s.", "VASP, revTPSS relaxation in a fixed cell for the elastic constants, 3 runs (2 atoms, 22,869 k-points, spin-polarised, 1 step): 5.2 to 6.5 min each on 16 vCPUs, summing to 18 min.", "VASP, revTPSS relaxation in a fixed cell for the elastic constants, 2 runs (2 atoms, 22,869 k-points, spin-polarised): 39 min (3 steps) and 77 min (6 steps) on 32 vCPUs (AMD EPYC).", "Together these used 67 vCPU-hours."]}}